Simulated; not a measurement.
{"formula": "C3H9Cl3MnN2O2", "space_group": "Pca2_1", "property": "surface energy and band edges", "of": {"face": "(0 1 0)", "termination": "H, with H at 0.71 Å, C at 1.03 Å, N (out of HN) at 1.38 Å, C at 2.19 Å, H (out of HN) at 2.38 Å, C at 2.70 Å, HN at 3.24 Å and H at 4.22 Å beneath it as cut"}, "method": {"name": "r²SCAN+U+rVV10 (U = 1.7 eV on Mn) on a slab", "program": "dft"}, "notes": ["The cut isn't flat, but goes round some atoms.", "The cut breaks only long contacts, 3.9 H–Cl (2.13 Å) per nm², for the two new faces together.", "With a U, the d or f electrons at a face may have several states, and no other was sought.", "The slab is bare and stoichiometric. A learned potential (PET-OMat) chose its cut and starting positions, from which r²SCAN+U+rVV10 relaxed it.", "The remaining notes are on the crystal's structure and ground state.", "In our tests on oxides of divalent Mn or Ni, the gap in r²SCAN with a U was mostly too narrow, by up to 1.8 eV.", "r²SCAN+U+rVV10 can choose the wrong magnetic order, or give one to a crystal that really has none."], "caution": "Some of these results are doubtful; see the notes after them.", "structure": {"cell": {"a": 11.466, "b": 9.199, "c": 9.003}, "sites": [["N", "4a", 0.0391, 0.058, 0], ["N", "4a", 0.1176, 0.8587, 0.072], ["H", "4a", -0.017, 0.1304, 0.9508], ["H", "4a", 0.0331, 0.1485, 0.4317], ["H", "4a", 0.1264, 0.6643, 0.6477], ["H", "4a", 0.13, 0.7495, 0.0859], ["H", "4a", 0.1424, 0.3503, 0.5102], ["H", "4a", 0.1553, 0.2078, 0.1076], ["H", "4a", 0.1887, 0.6606, 0.8019], ["H", "4a", 0.2031, 0.3474, 0.354], ["H", "4a", 0.2571, 0.9491, 0.2025], ["Mn", "4a", 0.0023, 0.5176, 0.3266], ["C", "4a", 0.0312, 0.9141, 0.9917], ["C", "4a", 0.1326, 0.096, 0.0873], ["C", "4a", 0.1825, 0.9694, 0.133], ["O", "4a", 0.1119, 0.6608, 0.7548], ["O", "4a", 0.1268, 0.3528, 0.4031], ["Cl", "4a", 0.103, 0.5038, 0.0757], ["Cl", "4a", 0.1374, 0.2919, 0.7423], ["Cl", "4a", 0.1473, 0.7084, 0.4138]], "relaxed_in": "r²SCAN+U+rVV10 (U = 1.7 eV on Mn)", "starting_structure": "a measured one from the Crystallography Open Database", "slab": {"atoms": 160, "thickness_A": 18.4, "surface_cell": {"a": 9.0, "b": 11.47, "gamma": 90.0}}}, "values": {"surface_energy_J_per_m2": null, "ionisation_energy_eV": null, "electron_affinity_eV": null}, "ground_state": {"method": "r²SCAN+U+rVV10", "program": "dft", "energy_above_hull_meV_per_atom": 128, "magnetic_order": "antiferromagnetic"}, "notes_on_the_results": {"notes": ["More than 3.5 Å below the face, neighbouring atoms move 2.2 Å against each other as the slab relaxes, so it may no longer be a piece of this crystal. So its figures are unreliable, and none is given as a value."], "on_the_method": {"known_error": "None applies, since it gives no value."}}, "run_times": {"this_property": ["The learned potential PET-OMat, first guess at the structure, which DFT may not use (80 atoms): 31 s on 4 vCPUs (AMD EPYC).", "The learned potential PET-OMat, screening and relaxations of candidate slabs, 8 runs: from 9 s (at most 96 atoms) to 17 min (at most 200 atoms, 6 faces) on 16 vCPUs, summing to 58 min.", "r²SCAN+U+rVV10 relaxation in a fixed cell, 3 runs (4 k-points, spin-polarised, cell with vacuum): from 39 s (80 atoms, 9 steps) to 19 min (160 atoms, 25 steps) on 16 vCPUs, summing to 24 min.", "r²SCAN+U+rVV10 single point, 11 runs (spin-polarised): from 15 s (80 atoms, 4 k-points, cell with vacuum) to 7.7 min (240 atoms, 6 k-points, cell with vacuum) on 16 vCPUs, summing to 29 min.", "r²SCAN+U+rVV10 single point with band energies, 2 runs (spin-polarised): 39 s (80 atoms, 8 k-points, bands at 1 k-point) and 6.6 min (160 atoms, 9 k-points, bands at 14 k-points, cell with vacuum) on 16 vCPUs (Intel Xeon).", "HSE06 single point with band energies (80 atoms, 4 k-points, bands at 1 k-point, spin-polarised): 2.3 min on 32 vCPUs (Intel Xeon).", "HSE06 single point (80 atoms, 4 k-points, spin-polarised, cell with vacuum): 3.2 min on 16 vCPUs (Intel Xeon).", "Together these used 34 vCPU-hours.", "These runs were for 5 cuts of its faces together."]}}